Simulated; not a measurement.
{"formula": "C10H7F3N2O2S", "space_group": "P-1", "property": "relaxed structure and formation energy", "method": {"name": "r²SCAN+rVV10", "program": "dft", "known_error": "On molecular and organic crystals with hydrogen in our tests, none with a Hubbard U, it put 14 formation energies 0.1 eV per atom below their measured enthalpies, and made volumes 5% too small, on average. Its competing phases and elements may have used any of our builds. Put on one zero, their energies agreed within 0.13 meV per atom in nine of ten, but about one magnetic run in fifty ended in another state."}, "notes": ["The hull is built from a list of measured and predicted phases of these elements, in the same method. Most of those were relaxed by a learned potential and then loosely by DFT, which in a few left the potential's cell as it was.", "The formation energy leaves out zero-point energy, which matters with so much hydrogen.", "The cohesive energy is relative to free atoms, and not to free molecules.", "An organic compound can lie far above the hull and still keep, since its bonds change only over high barriers.", "The groups are judged by their atoms' distances, and leave out bonds to metals.", "A label such as C1 counts that element's sites, in the structure's order.", "The formation energy is relative to graphite, H₂ molecules, O₂ molecules, N₂ molecules, orthorhombic S₈ and F₂ molecules.", "Our list of phases has no other structure of this formula, so none was compared.", "In a crystal of molecules, the gap in r²SCAN+rVV10 was typically 35 to 45% narrower than by G₀W₀ in our tests."], "values": {"formation_energy_eV_per_atom": -0.358, "energy_above_hull_meV_per_atom": 361, "cohesive_energy_eV_per_atom": 4.94, "band_gap_eV": 2.9, "gap_is_direct": false, "least_direct_gap_eV": 2.91, "density_g_per_cm3": 1.81, "volume_Å3_per_atom": 10.13, "magnetic_order": "none", "covalent_groups_of_non_metals_per_formula_unit": {"C10H7F3N2O2S": 1}, "dimensions_of_bonding": 0, "is_polar": false, "nearest_neighbours_Å": {"C–H": 1.08, "C–F": 1.33, "C–N": 1.33, "C–C": 1.36, "N–N": 1.4, "O–S": 1.44}, "neighbours": {"C1": "3 F (2 at 1.33 and 1 at 1.35 Å) and 1 S at 1.86 Å", "C2, C3, C6, C8 and C10": "1 H at 1.08 Å and 2 C at 1.36 to 1.41 Å (C–C–C 119 to 121°)", "C4 and C9": "1 H at 1.08 Å, 1 N at 1.33 to 1.38 Å and 1 C at 1.36 to 1.40 Å (N–C–C 120°)", "C5 and C7": "3 C at 1.40 to 1.43 Å", "H1, H2, H3, H4, H5, H6 and H7": "1 C at 1.08 Å", "O1 and O2": "1 S at 1.44 to 1.45 Å", "N1": "2 C at 1.33 and 1.38 Å and 1 N at 1.40 Å", "N2": "1 N at 1.40 Å and 1 S at 1.58 Å (N–N–S 117°)", "S": "2 O at 1.44 and 1.45 Å, 1 N at 1.58 Å and 1 C at 1.86 Å", "F1, F2 and F3": "1 C at 1.33 to 1.35 Å"}, "lowest_mixture_of_other_formulas": [{"formula": "NH4HF2", "space_group": "Pmna", "share_of_atoms": 0.373, "formation_energy_eV_per_atom": -1.183, "structure_is_from": "the Materials Project"}, {"formula": "C", "share_of_atoms": 0.36}, {"formula": "CO2", "space_group": "Pa-3", "share_of_atoms": 0.12, "formation_energy_eV_per_atom": -1.384, "structure_is_from": "the Materials Project"}, {"formula": "NH4(HF)3F", "space_group": "R3c", "share_of_atoms": 0.08, "formation_energy_eV_per_atom": -1.365, "structure_is_from": "the Materials Project"}, {"formula": "S", "share_of_atoms": 0.04}, {"formula": "N2", "space_group": "P4_2/mnm", "share_of_atoms": 0.027, "formation_energy_eV_per_atom": -0.047, "structure_is_from": "the Materials Project"}], "energy_above_that_mixture_meV_per_atom": 361}, "structure": {"cell": {"a": 6.586, "b": 8.859, "c": 10.128, "alpha": 108.26, "beta": 98.21, "gamma": 109.9}, "sites": [["C", "2i", 0.0226, 0.3146, 0.08], ["C", "2i", 0.1965, 0.9251, 0.389], ["C", "2i", 0.2278, 0.0528, 0.3349], ["C", "2i", 0.2386, 0.847, 0.5995], ["C", "2i", 0.2502, 0.9722, 0.5406], ["C", "2i", 0.3113, 0.2294, 0.4288], ["C", "2i", 0.3295, 0.1504, 0.6357], ["C", "2i", 0.3594, 0.278, 0.5765], ["C", "2i", 0.3628, 0.0628, 0.837], ["C", "2i", 0.3786, 0.1901, 0.7862], ["H", "2i", 0.1317, 0.7889, 0.3178], ["H", "2i", 0.19, 0.0187, 0.2192], ["H", "2i", 0.1903, 0.7112, 0.5331], ["H", "2i", 0.3347, 0.3275, 0.3832], ["H", "2i", 0.4065, 0.085, 0.9506], ["H", "2i", 0.4194, 0.413, 0.6492], ["H", "2i", 0.4315, 0.3224, 0.8626], ["O", "2i", 0.059, 0.454, 0.3521], ["O", "2i", 0.1952, 0.4984, 0.8232], ["N", "2i", 0.2979, 0.8935, 0.7427], ["N", "2i", 0.3317, 0.7807, 0.8052], ["S", "2i", 0.117, 0.6138, 0.7808], ["F", "2i", 0.0518, 0.1726, 0.0834], ["F", "2i", 0.1031, 0.7267, 0.052], ["F", "2i", 0.224, 0.4386, 0.1035]], "relaxed_in": "r²SCAN+rVV10", "before_relaxation": {"source": "a measured one from the Crystallography Open Database", "space_group": "P-1", "cell": {"a": 6.808, "b": 8.874, "c": 10.357, "alpha": 108.33, "beta": 98.24, "gamma": 111.32}, "sites": [["C", "2i", 0.0154, 0.3089, 0.0847], ["C", "2i", 0.2038, 0.9304, 0.3982], ["C", "2i", 0.2307, 0.0589, 0.3467], ["C", "2i", 0.2466, 0.8511, 0.6042], ["C", "2i", 0.2556, 0.9774, 0.5473], ["C", "2i", 0.3085, 0.2371, 0.4407], ["C", "2i", 0.329, 0.1555, 0.6414], ["C", "2i", 0.3553, 0.2852, 0.5847], ["C", "2i", 0.364, 0.0685, 0.8386], ["C", "2i", 0.3771, 0.1955, 0.7896], ["H", "2i", 0.1586, 0.8163, 0.3384], ["H", "2i", 0.199, 0.0323, 0.2531], ["H", "2i", 0.2066, 0.7351, 0.5481], ["H", "2i", 0.3192, 0.32, 0.4011], ["H", "2i", 0.4007, 0.0883, 0.9356], ["H", "2i", 0.4011, 0.3998, 0.6472], ["H", "2i", 0.4173, 0.3114, 0.8539], ["O", "2i", 0.0527, 0.4529, 0.349], ["O", "2i", 0.1861, 0.5015, 0.8257], ["N", "2i", 0.3024, 0.8981, 0.7444], ["N", "2i", 0.3337, 0.7835, 0.8062], ["S", "2i", 0.1179, 0.6171, 0.7823], ["F", "2i", 0.0547, 0.1757, 0.097], ["F", "2i", 0.1115, 0.7481, 0.0465], ["F", "2i", 0.207, 0.4378, 0.1017]]}}, "measured": ["Measured at 93 K: a = 6.808 Å, b = 8.874 Å, c = 10.357 Å, α = 108.33°, β = 98.24° and γ = 111.32° (Ochiai et al., Organic letters, 2009; COD 1503726). The relaxed volume is 4.3% smaller. In the measured cell, the relaxed fractional coordinates put every atom but H within 0.21 Å of its measured place, and every H within 0.33 Å. A measured place of H is often rough, above all where it was found with X-rays, which hardly see H and put it too near the atom that it is bonded to."], "notes_on_the_results": {"notes": ["DFT reaches this structure both by itself and after a learned potential has taken the relaxation's first steps. No distortion of lower symmetry was looked for, except any that an order of spins or orbitals brings, so the crystal may be unstable against one.", "The strongest bonds, judged by their lengths, form separate C₁₀H₇O₂N₂SF₃ groups, and the shortest contact between those is H–O at 2.21 Å. Between atoms other than H it is F–F at 2.77 Å.", "No moments survive from a start with parallel spins.", "The band gap is indirect, from the zone-boundary point k = (0, 0.5, −0.5) to the zone-boundary point k = (0, 0, 0.5). The least direct gap lies at the zone-boundary point k = (0, 0.5, −0.5). Here k is in the reciprocal axes of the conventional cell."]}, "run_times": {"relaxation_and_ground_state": ["The learned potential PET-MAD, first guess at the structure, which DFT may not use (50 atoms): 25 s on 4 vCPUs (Intel Xeon).", "r²SCAN+rVV10 single point, 2 runs (50 atoms, 24 k-points, spin-polarised): 12 to 16 s each on 16 vCPUs (AMD EPYC).", "r²SCAN+rVV10 relaxation, 4 runs (50 atoms): from 10 s (24 k-points, 2 steps) to 37 s (24 k-points, 16 steps) on 16 vCPUs (AMD EPYC), summing to 93 s.", "r²SCAN+rVV10 single point with band energies, 2 runs (50 atoms, 24 k-points): 8 s (bands at 30 k-points) and 20 s (bands at 90 k-points) on 16 vCPUs (AMD EPYC).", "Together these used 41 vCPU-minutes."]}}